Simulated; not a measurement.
{"formula": "LiBO2", "space_group": "I-42d", "property": "point defect", "of": {"defect": "F on O's site"}, "method": {"name": "HSE06 supercell at one k-point, with the atoms held where r²SCAN left them after a search in PBEsol, and corrected for its size", "program": "VASP 6.6.1, with our DFT code for the band gap and the permittivities, and pydefect 0.10.1 for the correction"}, "notes": ["Charges from +1 to −1 were calculated, in a supercell of 128 atoms whose images lie 10.6 Å apart. There, at one mean-value k-point, away from Γ, VASP relaxed ten defect structures with PBEsol, and then, with r²SCAN, the best at each charge that the defect held. A relaxation stops, often at its first step in the second functional, once it is predicted to gain under 4 meV more in the first or 8 meV in the second, and that gain is counted. One that runs out of steps may have up to 50 meV left. The size correction (after Kumagai and Oba) uses a static permittivity of 6.5 to 9.9 by axis.", "Only the nearest neighbours are listed, so longer bonds may be left out.", "The remaining notes are on the crystal's structure and ground state.", "The measured crystal that matches it was made under high pressure, and may be only metastable at normal pressure.", "The gap in r²SCAN is typically 20 to 30% too narrow, by our tests."], "caution": "Some of these results are doubtful; see the notes after them.", "values": {"host_band_gap_eV": 9.21, "stable_charges": [1, -1], "transition_levels": [{"charges": "+1/-1", "above_valence_band_eV": 6.66, "below_conduction_band_eV": 2.55}]}, "structure": {"cell": {"a": 4.177, "c": 6.535}, "sites": [["Li", "4a", 0, 0, 0], ["B", "4b", 0, 0, 0.5], ["O", "8d", 0.3412, 0.25, 0.125]], "relaxed_in": "r²SCAN", "starting_structure": "a measured one from the Crystallography Open Database"}, "ground_state": {"method": "r²SCAN", "program": "our DFT code", "energy_above_hull_meV_per_atom": 0, "magnetic_order": "none"}, "notes_on_the_results": {"notes": ["VASP then ran HSE06 on three of the defect's structures and on the perfect cell, with the atoms held. Those are the states that were stable in r²SCAN or might become so, and the hybrid hasn't tested any other charge. The valence-band top is the perfect cell's highest level, moved by r²SCAN's step from its k-point to the true top, and the gap of 9.2 eV is HSE06's by our DFT code.", "As the Fermi level rises through the gap, the defect's charge goes from +1 to −1. (+1/−1) lies 6.66 eV above the valence-band top and 2.55 eV below the conduction-band bottom. It takes more than one electron at once (negative U), and there the charge 0 lies 0.12 eV higher.", "Counting from the valence-band top, the study from r²SCAN's energies, in the same gap, has (+1/−1) at 6.69 eV.", "At a charge of +1, it has 2 B at 1.70 to 1.81 Å and 2 Li at 1.97 Å, where O had 2 B at 1.48 Å and 2 Li at 1.95 Å. At a charge of −1, it has 1 B at 1.49 Å and 2 Li at 1.87 to 1.90 Å, where O had 2 B at 1.48 Å and 2 Li at 1.95 Å (of which 1 B is now 2.55 Å away), and lies 0.3 Å off the site, and 2 B atoms have moved 0.7 to 0.8 Å off their sites.", "HSE06 often makes so wide a gap too narrow, by a few tenths of an eV or, in the widest, by over 2 eV, so levels may lie further from one edge or both than is given, and one just inside the true gap may be missed."], "on_the_method": {"known_error": "Twenty donors' levels were 0.13 eV from measured ones on average, but the eight deeper than 0.1 eV were 0.3 off and the worst 1.2."}}, "run_times": {"this_property": ["Our DFT code, r²SCAN single point (8 atoms, 144 k-points): 5 s on 4 vCPUs (AMD EPYC).", "Our DFT code, HSE06 single point with band energies (8 atoms, 5×5×5 k-mesh, bands at 3 k-points): 12 s on 16 vCPUs (AMD EPYC).", "Our DFT code, r²SCAN single point with band energies (8 atoms, 7×7×7 k-mesh, bands at 4 k-points): 5 s on 4 vCPUs (AMD EPYC).", "Our DFT code, r²SCAN DFPT Γ-point phonons, permittivity and Born charges with their ground state (8 atoms, 144 k-points, further k-points of its own for the field's response): 16 s on 4 vCPUs (AMD EPYC).", "pydefect, finite-size charge corrections, 11 runs: 2 to 3 s each on 4 vCPUs (AMD EPYC), summing to 29 s.", "Its runs, timed or not, include those on the perfect crystal, and the semilocal search for the defect's structures."]}}